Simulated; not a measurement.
{"formula": "Cs2TeBr6", "space_group": "Fm-3m", "property": "surface energy and band edges", "of": {"face": "(1 1 1)", "termination": "CsBr3, with Te at 1.57 Å beneath it as cut"}, "method": {"name": "r²SCAN+rVV10 on a slab, with HSE06 for the band edges that are marked so", "program": "dft", "known_error": "In our tests on ten faces, ionisation energies were on average 0.4 eV off in HSE06 and 0.8 in r²SCAN, and up to 1.1 and 1.7 too low (MgO), and seven faces' affinities 0.3 and 0.4 eV off on average, and up to 0.9 and 1.2; the surface energy is untested."}, "notes": ["The cut breaks 11.7 Cs–Br (3.84 Å) bonds per nm², for the two new faces together.", "The slab is bare and stoichiometric. A learned potential (PET-OMat) chose its cut and starting positions, from which r²SCAN+rVV10 relaxed it, with its middle held. A reconstruction may have been missed.", "The values leave out spin–orbit coupling.", "The remaining notes are on the crystal's structure and ground state.", "The gap of a halide in r²SCAN+rVV10 is typically 25 to 35% too narrow, by our tests."], "structure": {"cell": {"a": 10.866}, "sites": [["Cs", "8c", 0.25, 0.25, 0.25], ["Te", "4a", 0, 0, 0], ["Br", "24e", 0.2499, 0, 0]], "relaxed_in": "r²SCAN+rVV10", "starting_structure": "a measured one from the Crystallography Open Database", "slab": {"atoms": 27, "thickness_A": 18.8, "surface_cell": {"a": 7.68, "b": 7.68, "gamma": 120.0}}}, "values": {"surface_energy_J_per_m2": 0.15, "ionisation_energy_eV": 6.05, "electron_affinity_eV": 3.95, "ionisation_energy_hse06_eV": 6.29, "electron_affinity_hse06_eV": 3.78, "gap_at_face_eV": 2.1, "tensile_surface_stress_averaged_over_directions_N_per_m": 0.0, "outer_atoms_move_out_from_slab_middle_A": {"Br": 0.01, "Cs": -0.18}}, "ground_state": {"method": "r²SCAN+rVV10", "program": "dft", "energy_above_hull_meV_per_atom": 0, "magnetic_order": "none"}, "run_times": {"this_property": ["The learned potential PET-OMat, first guess at the structure, which DFT may not use (9 atoms): 10 s on 4 vCPUs (AMD EPYC).", "The learned potential PET-OMat, screening and relaxations of candidate slabs, 3 runs (at most 128 atoms): from 45 s (1 face) to 5.2 min (7 faces) on 16 vCPUs, summing to 6.9 min.", "r²SCAN+rVV10 relaxation in a fixed cell, 6 runs (cell with vacuum): from 13 s (18 atoms, 9 k-points, 5 steps) to 46 s (72 atoms, 3 k-points, 5 steps) on 16 vCPUs, summing to 2.8 min.", "r²SCAN+rVV10 single point, 8 runs: from 8 s (9 atoms, 36 k-points) to 41 s (27 atoms, 6 k-points, cell with vacuum) on 4 vCPUs (Intel Xeon), summing to 3.0 min.", "r²SCAN+rVV10 single point, 4 runs (cell with vacuum): from 15 s (45 atoms, 2 k-points) to 50 s (72 atoms, 9 k-points) on 16 vCPUs (AMD EPYC), summing to 1.9 min.", "r²SCAN+rVV10 single point with band energies, 3 runs (cell with vacuum): from 14 s (27 atoms, 9 k-points, bands at 7 k-points) to 95 s (72 atoms, 9 k-points, bands at 15 k-points) on 16 vCPUs (AMD EPYC), summing to 2.4 min.", "r²SCAN+rVV10 single point with band energies (9 atoms, 3×3×3 k-mesh, bands at 1 k-point): 5 s on 4 vCPUs (Intel Xeon).", "HSE06 single point with band energies (9 atoms, 3×3×3 k-mesh, bands at 2 k-points): 13 s on 16 vCPUs (AMD EPYC).", "HSE06 single point, 3 runs (cell with vacuum): from 19 s (18 atoms, 4 k-points) to 1.7 min (45 atoms, 2 k-points) on 16 vCPUs (AMD EPYC), summing to 2.9 min.", "Together these used 4.8 vCPU-hours.", "These runs were for 3 cuts of its faces together."]}}